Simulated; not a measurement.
{"formula": "Fe3GaN", "space_group": "Cmcm", "property": "band gap", "method": {"name": "HSE06, without phonons or spin–orbit coupling", "program": "dft", "known_error": "In our tests HSE06 left no gap in two magnets that are measured to have one of about 1 eV or more."}, "notes": ["The calculation keeps the crystal's symmetry, so it could miss a gap that needs orbitals or charges to order, or atoms to pair.", "The remaining notes are on the crystal's structure and ground state.", "r²SCAN can give a metal moments that are too large, or that the real one lacks, and can choose the wrong order.", "r²SCAN puts the magnetic metals Cr, Fe and Co too low in energy beside many of their compounds, so this crystal's energy above the hull may be too high."], "caution": "The crystal's structure or ground state is in some doubt; see the notes after the results.", "structure": {"cell": {"a": 2.738, "b": 10.013, "c": 8.126}, "sites": [["Fe", "4c", 0, 0.0135, 0.25], ["Fe", "8f", 0, 0.3601, 0.0148], ["Ga", "4c", 0, 0.752, 0.25], ["N", "4a", 0, 0, 0]], "relaxed_in": "r²SCAN", "starting_structure": "a calculated one from the Alexandria database"}, "values": {"band_gap_eV": 0.0}, "ground_state": {"method": "r²SCAN", "program": "dft", "energy_above_hull_meV_per_atom": 218, "band_gap_eV": 0.0, "magnetic_order": "ferrimagnetic"}, "notes_on_the_results": {"notes": ["Neither spin has a gap at the Fermi level in HSE06.", "The remaining notes are on the crystal's structure and ground state.", "Another structure of this formula, one from the Materials Project in space group R-3m, lies 43 meV per atom below the crystal."]}, "run_times": {"this_property": ["HSE06 single point with band energies, 2 runs (10 atoms, 192 k-points, bands at 10 k-points, spin-polarised): 65 to 91 s each on 16 vCPUs.", "PBEsol+U single point, 4 runs (10 atoms, 24 k-points, spin-polarised): 4 to 8 s each on 4 vCPUs (Intel Xeon), summing to 21 s.", "PBEsol+U search for the lowest filling of the orbitals (10 atoms, 24 k-points, spin-polarised, light settings): 19 s on 4 vCPUs (Intel Xeon).", "Together these used 44 vCPU-minutes."]}}